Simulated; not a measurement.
{"subject": "A step of wet etching: the Si–N bond of Si(OH)₂F–NHSiH₃, attacked in water by HF with H₃PO₄, with 3 further water molecules", "context": "The cluster is a free molecule that stands for one site of silicon nitride, with no lattice to hold it. The etchant is met in hot phosphoric acid with a fluoride. Clusters and etchants are crossed systematically, so this needn't be a workable etch, and one step's rate isn't a film's etch rate.", "cluster_smiles": "O[Si:1](O)(F)[NH:2][SiH3]", "etchant_smiles": "[FH:3].OP(O)(O)=O", "numbered_atoms": "1 is the centre, 2 leaves it, and 3 or an atom like it attacks. Protons on N, O, S and halogens are free to move, so the names are of the starting forms.", "total_charge": 0, "method": {"search": "A learned potential (OrbMol-v2), with a correction for the solvent that we fitted to DFT, searched at random for the complexes, intermediates and saddles, with protons passing directly or by way of the other molecules. It kept only paths on which the named etchant breaks the named bond, though a water may bind the centre too, and which leave the cluster's other bonds whole. So an attack by another of the molecules, on another bond or on a capping group may be faster. Most of that search ran on a quicker network that we taught to copy the potential, which then refined the lowest. All structures are closed shells, so no path by way of radicals, or of the solid's own electrons and holes, was searched.", "structures_and_vibrations": "B3LYP-D4 in PySCF, in a C-PCM continuum of water with SMD's radii (but at least 2 Å for metals), then converged the lowest candidates, followed each saddle downhill to both its ends by relaxations in short steps, and gave the vibrations, by differences of its forces. Its basis is def2-SVP on H to F, and def2-TZVP on heavier atoms without the main groups' f functions, with diffuse functions on N, chalcogens and halogens. Every structure, vibration and energy here is from DFT or beyond. ", "energies": "Final energies are single points by PySCF, in the def2-TZVPD basis with density fitting, in SMD's continuum of water at 25 °C, with SMD18's radii for Br and I and at least 2 Å for each metal. Elements past Kr have def2's scalar-relativistic core potentials, and there is no other relativity, no spin–orbit coupling and no counterpoise correction. The second continuum is C-PCM, with 1.2 times the van der Waals radii (1.32 Å for H, and at least 2.4 Å for metals) and no surface tensions. The values in a vacuum are on the same structures. There most ions with two or more negative charges don't bind their last electrons, which only the basis holds in. CCSD(T) is a composite estimate of its basis limit in a vacuum, with ωB97M-V's solvation energy added: Hartree–Fock in quadruple zeta, MP2's correlation extrapolated from triple and quadruple zeta (both by PySCF), and Psi4's DLPNO-CCSD(T) less its local MP2 in triple zeta, with its normal cut-offs, but for a tight one on pairs and looser ones on triples. The bases are jun-cc-pV(n+d)Z for H, B to F and Al to Cl, cc-pwCVnZ for the d block, and aug-cc-pwCVnZ less its highest diffuse shell for the heavier p block, with core potentials from Cu on. The d block's outer cores and the heavier p block's d shells are correlated, and other cores are frozen. On 14 small reactions of ours, the local approximation was 0.014 eV (0.6% of their mean size) from canonical CCSD(T) on average, and at most 0.04 eV (3%), and bound every complex a little too weakly.", "charges_and_bond_orders": "Charges, Wiberg's bond orders (both in intrinsic atomic orbitals) and frontier levels are ωB97M-V's in SMD. Atoms are numbered by their lines in that point's own structure, and angles are in degrees.", "free_energies": "A free energy adds to each method's energy the zero-point and thermal terms of a rigid rotor and harmonic oscillator, with Grimme's free-rotor entropy for soft modes, at 1 mol/L. Each state is the lowest arrangement that was found for it, with no symmetry number or entropy of conformers, so values are for one bond. Changes of conformer and of hydrogen bonds, the moves of protons away from an intermediate's centre or within the reactants' and products' complexes, and a metal's uptake of water are all taken to be fast.", "barriers_and_rates": "The barrier is the largest rise in free energy along the path, from the separate reactants, their complex, or any intermediate that is reached before that rise's top. B3LYP-D4, with estimated thermal terms, judges which minima off the path are so reached. But where such a minimum seemed deep enough to raise the barrier, and its way in lay within about 30 kJ/mol of that top, ωB97M-V at 25 °C settles it for all methods. Every method's barrier is along the path that is lowest by ωB97M-V, which needn't be its own lowest. Rates are Eyring's, with no tunnelling or recrossing. The continuum is that of pure water at 25 °C at every temperature, which is a rough stand-in for a hot or concentrated bath, and its own entropy is counted in the energy. Bringing molecules together costs a gas's entropy here, so a barrier from the separate reactants probably grows too fast with temperature, by roughly 15 kJ/mol in 100 K, and these rates give no reliable activation energy. One sort of minimum off the path doesn't count towards the barrier: one with another of the molecules on its centre, if breaking the named bond from there was found to be clearly easier than returning to the path."}, "known_errors": "These calculations missed their check against measurements, in every method. On 31 measured rates of molecules in water, ωB97M-V's barriers are 13 kJ/mol (17%) off on average, which is over a hundredfold in rate. It orders 49 of 53 clearly different pairs of molecules' rates rightly, but its differences are about as far off as the measured ones are large. Against 19 etch rates of Si, Ge and their compounds, each taken as one site's barrier, it's 27 kJ/mol (30%) off, and orders only 16 of 21 clear pairs rightly, so it doesn't predict selectivities. Its 22 activation energies are 30 kJ/mol (51%) too low on average. No molecule tested an oxidation, fluoride's attack on Si, or any bond of Si or Ge but Si–O, and nothing tested HfO₂, ZrO₂, a low-k film or any III–V compound but AlN. For Si–N bonds, ωB97M-V's barriers are 38 kJ/mol (40%) too low on average against six etch rates of silicon nitride, and they wrongly make it faster than silica in dilute HF. In our own tests, three new searches in place of the one, with an earlier and less thorough way of following them up, moved 102 barriers by 4 kJ/mol (6%) on average, 13 of them by over 10, and by at most 26. Converging and vibrating the structures again in a triple-zeta basis on every atom moved 21 smaller cases' barriers by 1.2 kJ/mol (1.4%) on average, and by at most 4. The forces leave out the grid's response. Adding it, on a finer grid, moved 34 structures' free energies by 0.3 kJ/mol on average (0.4% of a typical barrier), and by at most 3.", "separate_reactants": {"about": "The zero of every level is the cluster alone at 1 mol/L, and the etchant together with its waters at 1 mol/L, each in the continuum. That leaves out the coming together of HF and H₃PO₄ from a dilute bath, whose free energy is +3 kJ/mol by ωB97M-V at 1 mol/L, from three waters round each.", "cluster": {"centre": "Si2", "centre's_charge": 1.97, "centre's_neighbours": [{"atoms": "Si2–N5", "group": "NH(Si), which leaves", "length_ang": 1.689, "bond_order": 0.81, "charge": -1.22, "hydrogen_bonds_accepted": 0}, {"atoms": "Si2–O1", "group": "OH", "length_ang": 1.632, "bond_order": 0.77, "charge": -0.91, "hydrogen_bonds_accepted": 0, "angle_from_the_leaving_atom": 114}, {"atoms": "Si2–O3", "group": "OH", "length_ang": 1.63, "bond_order": 0.76, "charge": -0.91, "hydrogen_bonds_accepted": 0, "angle_from_the_leaving_atom": 106}, {"atoms": "Si2–F4", "group": "F", "length_ang": 1.616, "bond_order": 0.61, "charge": -0.59, "hydrogen_bonds_accepted": 0, "angle_from_the_leaving_atom": 113}], "highest_filled_eV": -10.157, "lowest_empty_eV": 0.668}, "etchant_with_its_waters": {"molecules": "H₃PO₄ + HF + 3 H₂O", "highest_filled_eV": -11.449}}, "mechanism": "associative: the centre takes a new group, and the bond breaks afterwards", "lowest_path_found": [{"point": "the reactants' complex", "molecules": "Si₂H₆NO₂F + H₃PO₄ + HF + 3 H₂O", "free_energy_at_25_C_kJ_per_mol": {"ωB97M-V": 12.9, "PBE0-D3(BJ)": 6.8, "r²SCAN-D4": 5.1, "LC-ωPBE-D3(BJ)": 12.0, "ωB97M-V in C-PCM": 20.7}, "energy_without_thermal_terms_by_ωB97M-V_kJ_per_mol": -47.5, "centre": "Si2", "centre's_charge": 1.95, "centre's_neighbours": [{"atoms": "Si2–N5", "group": "NH(Si), which leaves", "length_ang": 1.696, "bond_order": 0.79, "charge": -1.21, "hydrogen_bonds_accepted": 0}, {"atoms": "Si2–O1", "group": "OH", "length_ang": 1.621, "bond_order": 0.79, "charge": -0.93, "hydrogen_bonds_accepted": 0, "angle_from_the_leaving_atom": 112}, {"atoms": "Si2–O3", "group": "OH", "length_ang": 1.637, "bond_order": 0.75, "charge": -0.91, "hydrogen_bonds_accepted": 1, "angle_from_the_leaving_atom": 111}, {"atoms": "Si2–F4", "group": "F", "length_ang": 1.615, "bond_order": 0.61, "charge": -0.59, "hydrogen_bonds_accepted": 0, "angle_from_the_leaving_atom": 111}], "imaginary_modes_counted_as_real_per_cm": ["9i"]}, {"point": "saddle 1", "what": "Between the two ends of its descents, Si2–O12 forms.", "unstable_mode_per_cm": "73i", "that_mode_mostly_changes": ["Si2–O12"], "free_energy_at_25_C_kJ_per_mol": {"ωB97M-V": 50.7, "PBE0-D3(BJ)": 47.1, "r²SCAN-D4": 40.5, "LC-ωPBE-D3(BJ)": 46.9, "ωB97M-V in C-PCM": 57.6}, "energy_without_thermal_terms_by_ωB97M-V_kJ_per_mol": -32.8, "centre": "Si2", "centre's_charge": 1.94, "centre's_neighbours": [{"atoms": "Si2–N5", "group": "NH₂(Si), which leaves", "length_ang": 1.835, "bond_order": 0.56, "charge": -0.94, "hydrogen_bonds_accepted": 0}, {"atoms": "Si2–O1", "group": "OH", "length_ang": 1.619, "bond_order": 0.8, "charge": -0.89, "hydrogen_bonds_accepted": 1, "angle_from_the_leaving_atom": 116}, {"atoms": "Si2–O3", "group": "OH", "length_ang": 1.604, "bond_order": 0.84, "charge": -0.92, "hydrogen_bonds_accepted": 0, "angle_from_the_leaving_atom": 114}, {"atoms": "Si2–F4", "group": "F", "length_ang": 1.625, "bond_order": 0.59, "charge": -0.6, "hydrogen_bonds_accepted": 0, "angle_from_the_leaving_atom": 95}, {"atoms": "Si2–O12", "group": "O(P)", "length_ang": 2.416, "bond_order": 0.16, "charge": -1.04, "hydrogen_bonds_accepted": 0, "angle_from_the_leaving_atom": 72}]}, {"point": "intermediate 1", "what": "an adduct", "molecules": "Si₂H₉PNO₆F + HF + 3 H₂O", "free_energy_at_25_C_kJ_per_mol": {"ωB97M-V": 4.5, "PBE0-D3(BJ)": 3.3, "r²SCAN-D4": 1.0, "LC-ωPBE-D3(BJ)": -0.5, "ωB97M-V in C-PCM": 10.7}, "energy_without_thermal_terms_by_ωB97M-V_kJ_per_mol": -69.0, "centre": "Si2", "centre's_charge": 1.91, "centre's_neighbours": [{"atoms": "Si2–N5", "group": "NH₂(Si), which leaves", "length_ang": 1.961, "bond_order": 0.43, "charge": -0.95, "hydrogen_bonds_accepted": 0}, {"atoms": "Si2–O1", "group": "OH", "length_ang": 1.672, "bond_order": 0.69, "charge": -0.88, "hydrogen_bonds_accepted": 1, "angle_from_the_leaving_atom": 86}, {"atoms": "Si2–O3", "group": "OH", "length_ang": 1.657, "bond_order": 0.73, "charge": -0.9, "hydrogen_bonds_accepted": 0, "angle_from_the_leaving_atom": 86}, {"atoms": "Si2–F4", "group": "F", "length_ang": 1.689, "bond_order": 0.54, "charge": -0.63, "hydrogen_bonds_accepted": 0, "angle_from_the_leaving_atom": 179}, {"atoms": "Si2–O12", "group": "O(P)", "length_ang": 1.682, "bond_order": 0.61, "charge": -0.97, "hydrogen_bonds_accepted": 0, "angle_from_the_leaving_atom": 89}], "imaginary_modes_counted_as_real_per_cm": ["28i"]}, {"point": "saddle 2", "what": "Between the two ends of its descents, Si2–F7 forms and H22 moves from F7 to O8.", "unstable_mode_per_cm": "118i", "that_mode_mostly_changes": ["Si2–F7", "O8–H22"], "free_energy_at_25_C_kJ_per_mol": {"ωB97M-V": 48.1, "PBE0-D3(BJ)": 48.9, "r²SCAN-D4": 39.6, "LC-ωPBE-D3(BJ)": 43.2, "ωB97M-V in C-PCM": 54.5}, "energy_without_thermal_terms_by_ωB97M-V_kJ_per_mol": -33.3, "centre": "Si2", "centre's_charge": 1.89, "centre's_neighbours": [{"atoms": "Si2–N5", "group": "NH₂(Si), which leaves", "length_ang": 1.88, "bond_order": 0.49, "charge": -0.94, "hydrogen_bonds_accepted": 0}, {"atoms": "Si2–O1", "group": "OH", "length_ang": 1.707, "bond_order": 0.64, "charge": -0.85, "hydrogen_bonds_accepted": 1, "angle_from_the_leaving_atom": 98}, {"atoms": "Si2–O3", "group": "OH", "length_ang": 1.699, "bond_order": 0.67, "charge": -0.89, "hydrogen_bonds_accepted": 1, "angle_from_the_leaving_atom": 99}, {"atoms": "Si2–F4", "group": "F", "length_ang": 1.68, "bond_order": 0.55, "charge": -0.62, "hydrogen_bonds_accepted": 0, "angle_from_the_leaving_atom": 95}, {"atoms": "Si2–F7", "group": "FH", "length_ang": 2.431, "bond_order": 0.14, "charge": -0.56, "hydrogen_bonds_accepted": 0, "angle_from_the_leaving_atom": 180}, {"atoms": "Si2–O12", "group": "O(P)", "length_ang": 1.736, "bond_order": 0.54, "charge": -0.99, "hydrogen_bonds_accepted": 0, "angle_from_the_leaving_atom": 94}], "other_changing_bonds": [{"atoms": "F7–H22", "length_ang": 1.061, "bond_order": 0.49}, {"atoms": "O8–H22", "length_ang": 1.316, "bond_order": 0.33}], "other_imaginary_modes_counted_as_real_per_cm": ["6i"]}, {"point": "intermediate 2", "what": "an adduct", "molecules": "Si₂H₁₀PNO₆F₂ + 3 H₂O", "free_energy_at_25_C_kJ_per_mol": {"ωB97M-V": -11.5, "PBE0-D3(BJ)": -7.2, "r²SCAN-D4": -18.0, "LC-ωPBE-D3(BJ)": -15.9, "ωB97M-V in C-PCM": -11.5}, "energy_without_thermal_terms_by_ωB97M-V_kJ_per_mol": -89.7, "centre": "Si2", "centre's_charge": 1.89, "centre's_neighbours": [{"atoms": "Si2–N5", "group": "NH₂(Si), which leaves", "length_ang": 1.986, "bond_order": 0.41, "charge": -0.93, "hydrogen_bonds_accepted": 0}, {"atoms": "Si2–O1", "group": "OH", "length_ang": 1.732, "bond_order": 0.6, "charge": -0.89, "hydrogen_bonds_accepted": 1, "angle_from_the_leaving_atom": 89}, {"atoms": "Si2–O3", "group": "OH", "length_ang": 1.774, "bond_order": 0.53, "charge": -0.84, "hydrogen_bonds_accepted": 1, "angle_from_the_leaving_atom": 87}, {"atoms": "Si2–F4", "group": "F", "length_ang": 1.692, "bond_order": 0.52, "charge": -0.64, "hydrogen_bonds_accepted": 0, "angle_from_the_leaving_atom": 89}, {"atoms": "Si2–F7", "group": "F", "length_ang": 1.716, "bond_order": 0.5, "charge": -0.61, "hydrogen_bonds_accepted": 1, "angle_from_the_leaving_atom": 178}, {"atoms": "Si2–O12", "group": "O(P)", "length_ang": 1.804, "bond_order": 0.47, "charge": -0.97, "hydrogen_bonds_accepted": 0, "angle_from_the_leaving_atom": 87}]}, {"point": "saddle 3", "what": "Between the two ends of its descents, Si2–O12 breaks.", "unstable_mode_per_cm": "80i", "that_mode_mostly_changes": ["Si2–O12"], "free_energy_at_25_C_kJ_per_mol": {"ωB97M-V": 6.5, "PBE0-D3(BJ)": 15.3, "r²SCAN-D4": 3.3, "LC-ωPBE-D3(BJ)": 9.1, "ωB97M-V in C-PCM": 11.6}, "energy_without_thermal_terms_by_ωB97M-V_kJ_per_mol": -72.7, "centre": "Si2", "centre's_charge": 1.91, "centre's_neighbours": [{"atoms": "Si2–N5", "group": "NH₂(Si), which leaves", "length_ang": 1.93, "bond_order": 0.47, "charge": -0.93, "hydrogen_bonds_accepted": 0}, {"atoms": "Si2–O1", "group": "OH", "length_ang": 1.714, "bond_order": 0.64, "charge": -0.85, "hydrogen_bonds_accepted": 1, "angle_from_the_leaving_atom": 158}, {"atoms": "Si2–O3", "group": "OH", "length_ang": 1.67, "bond_order": 0.69, "charge": -0.93, "hydrogen_bonds_accepted": 0, "angle_from_the_leaving_atom": 97}, {"atoms": "Si2–F4", "group": "F", "length_ang": 1.69, "bond_order": 0.5, "charge": -0.6, "hydrogen_bonds_accepted": 1, "angle_from_the_leaving_atom": 87}, {"atoms": "Si2–F7", "group": "F", "length_ang": 1.668, "bond_order": 0.54, "charge": -0.62, "hydrogen_bonds_accepted": 0, "angle_from_the_leaving_atom": 86}, {"atoms": "Si2–O12", "group": "O(P)", "length_ang": 2.431, "bond_order": 0.17, "charge": -1.0, "hydrogen_bonds_accepted": 1, "angle_from_the_leaving_atom": 75}], "other_imaginary_modes_counted_as_real_per_cm": ["50i"]}, {"point": "intermediate 3", "what": "an adduct", "molecules": "Si₂H₇NO₂F₂ + H₃PO₄ + 3 H₂O", "free_energy_at_25_C_kJ_per_mol": {"ωB97M-V": -17.7, "PBE0-D3(BJ)": -16.0, "r²SCAN-D4": -21.2, "LC-ωPBE-D3(BJ)": -17.6, "ωB97M-V in C-PCM": -8.8}, "energy_without_thermal_terms_by_ωB97M-V_kJ_per_mol": -100.9, "centre": "Si2", "centre's_charge": 1.96, "centre's_neighbours": [{"atoms": "Si2–N5", "group": "NH₂(Si), which leaves", "length_ang": 1.97, "bond_order": 0.43, "charge": -0.94, "hydrogen_bonds_accepted": 0}, {"atoms": "Si2–O1", "group": "OH", "length_ang": 1.655, "bond_order": 0.71, "charge": -0.88, "hydrogen_bonds_accepted": 1, "angle_from_the_leaving_atom": 88}, {"atoms": "Si2–O3", "group": "OH", "length_ang": 1.669, "bond_order": 0.7, "charge": -0.89, "hydrogen_bonds_accepted": 1, "angle_from_the_leaving_atom": 87}, {"atoms": "Si2–F4", "group": "F", "length_ang": 1.681, "bond_order": 0.55, "charge": -0.63, "hydrogen_bonds_accepted": 0, "angle_from_the_leaving_atom": 177}, {"atoms": "Si2–F7", "group": "F", "length_ang": 1.638, "bond_order": 0.59, "charge": -0.59, "hydrogen_bonds_accepted": 0, "angle_from_the_leaving_atom": 86}]}, {"point": "saddle 4", "what": "Between the two ends of its descents, Si2–N5 breaks.", "unstable_mode_per_cm": "40i", "that_mode_mostly_changes": ["Si2–N5"], "free_energy_at_25_C_kJ_per_mol": {"ωB97M-V": -4.5, "PBE0-D3(BJ)": -2.0, "r²SCAN-D4": -10.5, "LC-ωPBE-D3(BJ)": 2.6, "ωB97M-V in C-PCM": -3.5}, "energy_without_thermal_terms_by_ωB97M-V_kJ_per_mol": -69.3, "centre": "Si2", "centre's_charge": 2.03, "centre's_neighbours": [{"atoms": "Si2–N5", "group": "NH₂(Si), which leaves", "length_ang": 2.771, "bond_order": 0.1, "charge": -1.02, "hydrogen_bonds_accepted": 0}, {"atoms": "Si2–O1", "group": "OH", "length_ang": 1.63, "bond_order": 0.75, "charge": -0.87, "hydrogen_bonds_accepted": 1, "angle_from_the_leaving_atom": 81}, {"atoms": "Si2–O3", "group": "OH", "length_ang": 1.607, "bond_order": 0.81, "charge": -0.91, "hydrogen_bonds_accepted": 1, "angle_from_the_leaving_atom": 80}, {"atoms": "Si2–F4", "group": "F", "length_ang": 1.613, "bond_order": 0.61, "charge": -0.59, "hydrogen_bonds_accepted": 0, "angle_from_the_leaving_atom": 175}, {"atoms": "Si2–F7", "group": "F", "length_ang": 1.601, "bond_order": 0.64, "charge": -0.57, "hydrogen_bonds_accepted": 0, "angle_from_the_leaving_atom": 75}]}, {"point": "the products' complex", "molecules": "SiH₂O₂F₂ + H₂PO₄⁻ + SiH₆N⁺ + 3 H₂O", "free_energy_at_25_C_kJ_per_mol": {"ωB97M-V": -47.9, "PBE0-D3(BJ)": -52.0, "r²SCAN-D4": -55.9, "LC-ωPBE-D3(BJ)": -48.7, "ωB97M-V in C-PCM": -46.2}, "energy_without_thermal_terms_by_ωB97M-V_kJ_per_mol": -111.5, "centre": "Si2", "centre's_charge": 2.05, "centre's_neighbours": [{"atoms": "Si2–N5", "group": "NH₃(Si), which leaves", "length_ang": 4.34, "bond_order": 0, "charge": -0.79, "hydrogen_bonds_accepted": 0}, {"atoms": "Si2–O1", "group": "OH", "length_ang": 1.602, "bond_order": 0.82, "charge": -0.94, "hydrogen_bonds_accepted": 0}, {"atoms": "Si2–O3", "group": "OH", "length_ang": 1.601, "bond_order": 0.83, "charge": -0.94, "hydrogen_bonds_accepted": 0}, {"atoms": "Si2–F4", "group": "F", "length_ang": 1.601, "bond_order": 0.63, "charge": -0.58, "hydrogen_bonds_accepted": 0}, {"atoms": "Si2–F7", "group": "F", "length_ang": 1.614, "bond_order": 0.61, "charge": -0.58, "hydrogen_bonds_accepted": 1}]}], "barrier": {"at_25_C_kJ_per_mol": {"ωB97M-V": 50.7, "PBE0-D3(BJ)": 48.9, "LC-ωPBE-D3(BJ)": 46.9, "ωB97M-V in C-PCM": 57.6}, "range_over_the_methods_kJ_per_mol": 17.1, "that_range_as_percent_of_ωB97M-V's_barrier": 34, "by_ωB97M-V_it_runs": "from the separate reactants to saddle 1", "its_parts_by_ωB97M-V_kJ_per_mol": {"energy_in_a_vacuum": -73.7, "the_continuum": 40.8, "zero_point_energy": 21.2, "thermal_enthalpy": -6.3, "minus_T_times_entropy": 68.6}, "the_same_rise_by_the_structures'_B3LYP-D4_kJ_per_mol": 43.0}, "rates": [{"celsius": 25, "barrier_by_ωB97M-V_kJ_per_mol": 50.7, "log10_of_the_rate_per_second_with_1_mol_per_L_of_etchant_with_its_parts_together": {"ωB97M-V": 3.9, "PBE0-D3(BJ)": 4.2, "r²SCAN-D4": 5.7, "LC-ωPBE-D3(BJ)": 4.6, "ωB97M-V in C-PCM": 2.7}}, {"celsius": 80, "barrier_by_ωB97M-V_kJ_per_mol": 63.4, "log10_of_the_rate_per_second_with_1_mol_per_L_of_etchant_with_its_parts_together": {"ωB97M-V": 3.5, "PBE0-D3(BJ)": 3.8, "r²SCAN-D4": 5.0, "LC-ωPBE-D3(BJ)": 4.0, "ωB97M-V in C-PCM": 2.5}}, {"celsius": 160, "barrier_by_ωB97M-V_kJ_per_mol": 82.1, "log10_of_the_rate_per_second_with_1_mol_per_L_of_etchant_with_its_parts_together": {"ωB97M-V": 3.1, "PBE0-D3(BJ)": 3.3, "r²SCAN-D4": 4.3, "LC-ωPBE-D3(BJ)": 3.5, "ωB97M-V in C-PCM": 2.2}}], "another_path": {"mechanism": "associative: the centre takes a new group, and the bond breaks afterwards", "points": ["the reactants' complex", {"point": "saddle 5", "what": "Between the two ends of its descents, Si2–F7 forms.", "unstable_mode_per_cm": "42i", "that_mode_mostly_changes": ["Si2–F7"], "free_energy_at_25_C_kJ_per_mol": {"ωB97M-V": 56.0, "PBE0-D3(BJ)": 53.6, "r²SCAN-D4": 45.4, "LC-ωPBE-D3(BJ)": 55.0, "ωB97M-V in C-PCM": 68.3}, "energy_without_thermal_terms_by_ωB97M-V_kJ_per_mol": -16.6, "centre": "Si2", "centre's_charge": 1.97, "centre's_neighbours": [{"atoms": "Si2–N5", "group": "NH₂(Si), which leaves", "length_ang": 1.804, "bond_order": 0.58, "charge": -0.98, "hydrogen_bonds_accepted": 0}, {"atoms": "Si2–O1", "group": "OH", "length_ang": 1.619, "bond_order": 0.79, "charge": -0.9, "hydrogen_bonds_accepted": 0, "angle_from_the_leaving_atom": 114}, {"atoms": "Si2–O3", "group": "OH", "length_ang": 1.593, "bond_order": 0.85, "charge": -0.91, "hydrogen_bonds_accepted": 0, "angle_from_the_leaving_atom": 113}, {"atoms": "Si2–F4", "group": "F", "length_ang": 1.61, "bond_order": 0.62, "charge": -0.59, "hydrogen_bonds_accepted": 0, "angle_from_the_leaving_atom": 101}, {"atoms": "Si2–F7", "group": "F", "length_ang": 2.632, "bond_order": 0.08, "charge": -0.64, "hydrogen_bonds_accepted": 1, "angle_from_the_leaving_atom": 73}]}, "intermediate 3", "saddle 4", "the products' complex"], "barrier_at_25_C_kJ_per_mol": {"ωB97M-V": 56.0, "PBE0-D3(BJ)": 53.6, "r²SCAN-D4": 45.4, "LC-ωPBE-D3(BJ)": 55.0, "ωB97M-V in C-PCM": 68.3}}, "other_minima": [{"point": "intermediate 4", "what": "an adduct", "molecules": "Si₂H₁₀PNO₆F₂ + 3 H₂O", "free_energy_at_25_C_kJ_per_mol": {"ωB97M-V": -22.1, "PBE0-D3(BJ)": -15.3, "r²SCAN-D4": -23.7, "LC-ωPBE-D3(BJ)": -24.6, "ωB97M-V in C-PCM": -19.2}, "energy_without_thermal_terms_by_ωB97M-V_kJ_per_mol": -108.9, "centre": "Si2", "centre's_charge": 1.9, "centre's_neighbours": [{"atoms": "Si2–N5", "group": "NH₂(Si), which leaves", "length_ang": 1.954, "bond_order": 0.45, "charge": -0.94, "hydrogen_bonds_accepted": 0}, {"atoms": "Si2–O1", "group": "OH₂", "length_ang": 1.867, "bond_order": 0.43, "charge": -0.69, "hydrogen_bonds_accepted": 0, "angle_from_the_leaving_atom": 87}, {"atoms": "Si2–O3", "group": "OH", "length_ang": 1.731, "bond_order": 0.58, "charge": -0.86, "hydrogen_bonds_accepted": 1, "angle_from_the_leaving_atom": 90}, {"atoms": "Si2–F4", "group": "F", "length_ang": 1.682, "bond_order": 0.53, "charge": -0.63, "hydrogen_bonds_accepted": 0, "angle_from_the_leaving_atom": 88}, {"atoms": "Si2–F7", "group": "F", "length_ang": 1.7, "bond_order": 0.51, "charge": -0.6, "hydrogen_bonds_accepted": 1, "angle_from_the_leaving_atom": 175}, {"atoms": "Si2–O12", "group": "O(P)", "length_ang": 1.752, "bond_order": 0.52, "charge": -0.99, "hydrogen_bonds_accepted": 0, "angle_from_the_leaving_atom": 88}]}], "net_reaction": {"about": "That bond's reaction with the neutral reagent, between separate molecules in the continuum with no explicit water, each at 1 mol/L but for water, which is pure. Against eight measured equilibria, ωB97M-V's net reactions are 28 kJ/mol (109%) too favourable for the four in which HF replaces a borate's OH, and 6 (47%) off on average for the rest. Against the NBS tables (Wagman et al., J. Phys. Chem. Ref. Data 11, Suppl. 2, 1982), ωB97M-V in SMD hydrates a lone HF 14 kJ/mol (43%) too weakly, and a water 4 kJ/mol (16%) too strongly, which by itself makes the side with HF too high.", "smiles": "F + O[Si](O)(F)N[SiH3] >> N[SiH3] + O[Si](O)(F)F", "free_energy_at_25_C_kJ_per_mol": {"ωB97M-V": -64.5, "PBE0-D3(BJ)": -61.2, "r²SCAN-D4": -70.2, "LC-ωPBE-D3(BJ)": -59.4, "CCSD(T)": -65.1, "ωB97M-V in C-PCM": -66.2}, "energy_without_thermal_terms_by_ωB97M-V_kJ_per_mol": -56.2}, "other_saddles_or_held_points": {"about": "These are the structures' own B3LYP-D4 energies, with no thermal terms, above the reactants' complex. None is on the paths above.", "list": [{"between": ["intermediate 4", "intermediate 2"], "is_a_saddle": true, "energy_kJ_per_mol": -31.6, "changing_bonds_ang": ["O–H 1.27", "O–H 1.16"]}, {"between": ["intermediate 4", "intermediate 3"], "is_a_saddle": true, "energy_kJ_per_mol": 13.1, "changing_bonds_ang": ["O–H 1.55", "Si–O 2.36", "O–H 1.02"]}, {"between": ["intermediate 4", "intermediate 1"], "is_a_saddle": true, "energy_kJ_per_mol": 27.6, "changing_bonds_ang": ["Si–F 2.24", "F–H 1.05", "O–H 1.34"]}]}, "starts_in_the_search": 9229, "series": ["Si–NHSiH₃, with OH or F on the centre, in which what changes is the number of F groups on the centre", "Si(OH)₂F–NHSiH₃ with each etchant"], "structures_ang": {"the separate cluster": ["O 1.959 0.740 -1.423", "Si 1.057 0.473 -0.090", "O 0.198 1.749 0.450", "F 2.207 0.160 1.001", "N -0.049 -0.793 -0.254", "Si -1.603 -1.010 0.503", "H 1.513 0.942 -2.260", "H 0.645 2.540 0.787", "H 0.229 -1.545 -0.888", "H -1.541 -0.565 1.915", "H -2.675 -0.238 -0.178", "H -1.939 -2.452 0.436"], "the reactants' complex": ["O -1.694 -2.065 -0.711", "Si -0.278 -2.022 -1.500", "O -0.010 -0.664 -2.374", "F -0.425 -3.157 -2.640", "N 1.028 -2.347 -0.467", "Si 1.106 -3.080 1.106", "F -2.627 1.871 -0.315", "O 0.687 3.145 0.885", "P 0.759 1.750 0.190", "O 2.215 1.683 -0.324", "O 0.600 0.634 1.283", "O -0.281 1.580 -0.895", "O -1.705 3.735 1.659", "O -1.866 -0.293 1.340", "O 2.679 0.211 -2.342", "H -1.815 -1.470 0.071", "H -0.164 0.196 -1.903", "H 1.940 -2.070 -0.840", "H 2.220 -2.458 1.861", "H -0.177 -2.858 1.811", "H 1.352 -4.546 1.046", "H -1.664 1.755 -0.598", "H -0.240 3.397 1.241", "H 2.419 1.055 -1.126", "H -0.332 0.257 1.372", "H -1.895 3.455 2.569", "H -2.249 3.153 1.093", "H -2.417 0.439 1.000", "H -2.253 -0.556 2.191", "H 1.809 -0.201 -2.539", "H 3.276 -0.528 -2.143"], "saddle 1": ["O 0.115 0.123 -1.603", "Si 1.327 -0.801 -1.056", "O 1.086 -2.036 -0.061", "F 1.746 -1.557 -2.433", "N 2.941 0.038 -0.824", "Si 3.004 1.877 -0.575", "F -0.772 -1.990 1.699", "O -0.745 0.378 2.565", "P -0.078 1.241 1.418", "O -1.049 1.555 0.304", "O 0.239 2.626 2.141", "O 1.182 0.562 0.932", "O -3.536 0.591 0.488", "O -2.029 -1.613 -2.254", "O -2.744 -1.819 0.225", "H -0.381 0.720 -0.968", "H 0.416 -1.990 0.684", "H 3.568 -0.226 -1.599", "H 1.731 2.474 -0.994", "H 3.414 2.146 0.809", "H 4.080 2.271 -1.512", "H 3.372 -0.385 0.013", "H -0.780 -0.604 2.310", "H -3.914 0.808 1.354", "H 0.867 2.570 2.882", "H -3.118 -0.870 0.385", "H -2.648 1.041 0.459", "H -1.659 -2.407 -2.672", "H -1.285 -0.975 -2.205", "H -2.437 -1.823 -0.748", "H -1.913 -1.924 0.836"], "intermediate 1": ["O 1.069 -1.830 0.062", "Si 1.420 -0.207 0.256", "O 2.761 0.562 -0.339", "F 2.102 -0.450 1.782", "N 0.659 0.049 -1.533", "Si 1.670 -0.460 -2.940", "F 0.243 2.858 -1.922", "O -1.279 0.084 2.794", "P -1.246 0.867 1.441", "O -2.207 0.152 0.422", "O -1.648 2.283 1.632", "O 0.200 0.776 0.870", "O -0.627 4.080 -0.034", "O -1.613 -2.363 -0.040", "O -1.429 -2.479 2.700", "H 1.365 -2.392 0.795", "H 3.500 0.650 0.281", "H -0.258 -0.412 -1.567", "H 2.530 -1.587 -2.535", "H 0.743 -0.879 -4.015", "H 2.459 0.713 -3.362", "H 0.450 1.059 -1.633", "H -1.338 -0.941 2.764", "H -2.035 -0.820 0.212", "H -1.008 3.428 0.623", "H 0.086 4.543 0.434", "H -0.114 3.376 -1.113", "H -2.002 -2.867 -0.771", "H -0.639 -2.330 -0.191", "H -2.201 -2.816 3.180", "H -1.614 -2.647 1.747"], "saddle 2": ["O -1.669 0.805 0.449", "Si -0.176 1.220 1.166", "O 1.237 1.189 2.107", "F -0.986 2.087 2.354", "N 0.216 2.722 0.105", "Si 0.995 2.429 -1.524", "F -0.684 -0.728 2.529", "O 0.753 -2.098 1.235", "P 1.470 -1.169 0.238", "O 1.802 -1.783 -1.079", "O 2.810 -0.627 0.918", "O 0.564 0.100 0.065", "O -0.175 -1.285 -2.859", "O -2.061 -1.171 -1.124", "O -1.478 -3.301 0.188", "H -2.456 1.166 0.883", "H 1.165 1.594 2.983", "H 0.819 3.352 0.652", "H 0.078 1.590 -2.308", "H 2.318 1.833 -1.286", "H 1.125 3.774 -2.125", "H -0.050 -1.408 2.017", "H -0.651 3.260 -0.033", "H -0.636 -2.996 0.608", "H 2.559 0.083 1.563", "H 0.604 -1.505 -2.282", "H -1.903 -2.024 -0.574", "H -1.895 -0.370 -0.500", "H -1.331 -1.179 -1.851", "H -0.293 -2.051 -3.442", "H -2.074 -3.511 0.924"], "intermediate 2": ["O -2.252 -0.182 0.402", "Si -0.760 0.025 1.258", "O 0.848 0.283 1.963", "F -1.502 0.774 2.580", "N -0.569 1.813 0.414", "Si 0.951 2.745 0.677", "F -0.865 -1.519 2.000", "O 1.278 -2.794 -0.851", "P 1.385 -1.262 -0.609", "O 1.872 -0.658 -1.936", "O 2.412 -1.000 0.532", "O 0.045 -0.660 -0.204", "O 0.315 0.957 -2.985", "O -2.160 0.247 -2.260", "O 0.141 -3.900 1.165", "H -3.017 0.172 0.876", "H 0.870 0.265 2.930", "H -1.370 2.369 0.737", "H 1.081 3.074 2.107", "H 0.795 4.001 -0.099", "H 2.083 1.979 0.131", "H 0.874 -3.309 -0.055", "H -0.733 1.701 -0.594", "H 0.762 -4.243 1.826", "H 1.915 -0.451 1.279", "H 0.354 0.924 -3.954", "H -2.831 0.913 -2.473", "H -0.623 0.705 -2.736", "H -2.245 0.091 -1.280", "H 1.209 0.040 -2.413", "H -0.260 -3.099 1.572"], "saddle 3": ["O -1.747 1.466 -0.145", "Si -1.693 -0.246 -0.188", "O -3.283 -0.750 -0.110", "F -1.350 -0.226 1.467", "N -0.906 -2.008 -0.238", "Si -0.629 -2.902 1.315", "F -1.573 -0.265 -1.852", "O 0.485 2.403 0.686", "P 1.459 1.206 0.382", "O 2.697 1.741 -0.392", "O 2.109 0.772 1.736", "O 0.706 0.121 -0.335", "O 2.487 2.057 -2.913", "O 0.365 0.294 3.585", "O 1.179 -0.302 -3.017", "H -1.930 1.862 -1.011", "H -3.695 -0.709 0.764", "H -0.012 -1.932 -0.738", "H 0.481 -2.247 2.024", "H -1.892 -2.906 2.073", "H -0.256 -4.280 0.925", "H -1.504 -2.569 -0.859", "H -0.464 2.162 0.393", "H 2.589 1.912 -1.405", "H 0.156 1.089 4.102", "H 1.916 2.801 -3.160", "H 1.968 1.237 -3.130", "H 1.453 0.592 2.497", "H -0.412 0.148 3.011", "H 0.296 -0.314 -3.417", "H 1.000 -0.207 -2.052"], "intermediate 3": ["O -0.186 0.529 1.123", "Si -0.461 -0.993 1.710", "O 0.356 -2.316 1.105", "F 0.580 -0.813 3.018", "N -1.746 -1.252 0.241", "Si -3.344 -0.398 0.346", "F -1.731 -1.233 2.716", "O -0.289 -0.250 -2.389", "P -0.342 1.331 -2.404", "O -0.959 1.768 -1.018", "O 1.132 1.860 -2.475", "O -1.165 1.840 -3.519", "O 1.666 -1.509 -1.202", "O 2.771 0.990 -0.715", "O 1.988 1.951 1.807", "H 0.572 1.040 1.507", "H 1.090 -2.620 1.664", "H -1.284 -1.016 -0.650", "H -4.254 -1.301 1.077", "H -3.146 0.875 1.060", "H -3.812 -0.171 -1.037", "H -1.922 -2.262 0.173", "H 0.510 -0.711 -1.972", "H 1.246 -1.949 -0.427", "H -0.613 1.295 -0.194", "H 2.511 0.042 -0.742", "H 2.116 -2.204 -1.706", "H 1.787 1.548 -1.741", "H 2.544 1.309 0.187", "H 1.875 2.914 1.865", "H 2.507 1.706 2.590"], "saddle 4": ["O 0.915 -2.106 -1.360", "Si 0.676 -0.874 -2.400", "O 0.613 0.631 -1.839", "F 2.074 -0.895 -3.205", "N -1.818 -0.927 -1.192", "Si -2.677 -2.427 -1.009", "F -0.346 -1.199 -3.588", "O 1.515 2.102 1.651", "P 0.236 1.187 1.707", "O 0.691 -0.254 2.136", "O -0.569 1.659 2.954", "O -0.544 1.224 0.432", "O 2.643 -1.248 0.694", "O 3.020 1.343 -0.325", "O -2.347 3.502 2.642", "H 0.179 -2.385 -0.794", "H 0.126 0.859 -0.991", "H -1.613 -0.399 -0.337", "H -2.963 -2.957 -2.362", "H -1.772 -3.358 -0.283", "H -3.952 -2.336 -0.247", "H -2.234 -0.274 -1.859", "H 3.262 -1.861 1.120", "H 1.449 -0.658 1.602", "H -1.262 2.392 2.798", "H 2.139 1.886 0.872", "H 2.204 -1.750 -0.025", "H 2.356 1.275 -1.039", "H 3.112 0.414 -0.014", "H -2.009 4.257 2.133", "H -3.106 3.178 2.130"], "the products' complex": ["O -2.852 0.822 -0.050", "Si -2.518 0.627 -1.605", "O -1.547 -0.588 -1.985", "F -3.903 0.503 -2.400", "N 0.524 2.200 1.060", "Si 1.822 1.760 -0.151", "F -1.899 1.986 -2.215", "O -0.590 -2.310 2.517", "P -0.296 -1.314 1.295", "O -0.631 -1.999 -0.009", "O -1.052 -0.049 1.611", "O 1.239 -0.948 1.370", "O 1.015 -3.773 -1.239", "O -1.162 4.049 -0.245", "O 2.944 -2.466 0.140", "H -2.187 0.491 0.633", "H -1.173 -1.165 -1.244", "H 0.906 2.615 1.921", "H 1.192 0.818 -1.091", "H 2.172 3.037 -0.805", "H 2.961 1.200 0.591", "H 1.900 -1.549 0.881", "H 0.833 -4.672 -0.925", "H 0.346 -3.198 -0.790", "H -0.056 1.371 1.347", "H -0.239 -3.210 2.396", "H 2.352 -3.019 -0.434", "H -1.493 3.552 -1.012", "H -1.958 4.276 0.261", "H 3.491 -1.950 -0.474", "H -0.142 2.904 0.652"], "saddle 5": ["O 0.780 1.620 -3.029", "Si -0.058 0.637 -2.054", "O -1.372 1.167 -1.324", "F -0.600 -0.469 -3.092", "N 0.978 -0.382 -0.985", "Si 2.793 -0.143 -0.838", "F 1.335 2.286 -0.548", "O 0.097 -0.468 1.595", "P -1.280 -1.045 1.842", "O -1.044 -2.168 2.968", "O -1.784 -1.825 0.549", "O -2.373 -0.104 2.246", "O 0.067 -3.089 -0.946", "O 0.510 2.109 1.647", "O -2.040 2.240 1.011", "H 1.233 2.343 -2.560", "H -1.524 1.638 -0.459", "H 0.600 -0.331 0.009", "H 3.335 -1.511 -0.990", "H 3.269 0.725 -1.925", "H 3.066 0.375 0.511", "H -1.858 -2.608 3.267", "H 0.412 1.110 1.755", "H 0.790 -1.383 -1.215", "H -1.098 -2.349 0.053", "H -0.299 -3.569 -1.706", "H 0.641 -3.725 -0.491", "H 0.943 2.228 0.591", "H -0.438 2.400 1.544", "H -2.772 2.873 1.062", "H -2.311 1.419 1.510"], "intermediate 4": ["O -2.252 -0.137 0.103", "Si -0.712 0.101 1.130", "O 0.766 0.341 1.999", "F -1.663 0.946 2.230", "N -0.442 1.786 0.178", "Si 0.948 2.819 0.696", "F -1.075 -1.364 1.913", "O 1.325 -2.870 -0.688", "P 1.481 -1.309 -0.578", "O 2.004 -0.776 -1.866", "O 2.444 -1.029 0.644", "O 0.107 -0.718 -0.185", "O 0.274 1.180 -2.651", "O -2.141 -0.004 -2.429", "O 0.044 -3.790 1.387", "H -3.042 0.343 0.401", "H 0.688 0.366 2.963", "H -1.307 2.336 0.247", "H 0.804 3.161 2.122", "H 0.843 4.052 -0.121", "H 2.201 2.118 0.371", "H 0.874 -3.292 0.117", "H -0.324 1.603 -0.834", "H 0.627 -4.042 2.120", "H 1.954 -0.490 1.349", "H 0.565 1.697 -3.417", "H -2.120 -0.886 -2.833", "H -1.258 0.405 -2.632", "H -2.208 -0.103 -0.933", "H 0.980 0.508 -2.477", "H -0.386 -2.955 1.673"]}, "run_times": ["search by a learned potential (OrbMol-v2) plus a model of solvation (31 atoms): 580 s on 32 vCPUs (AMD EPYC).", "convergence of saddles, with the descents to their ends, by B3LYP-D4 in C-PCM water, in PySCF, 8 runs (31 atoms): 577 to 2,822 s each on 16 vCPUs (AMD EPYC, Intel Xeon).", "relaxation of the lowest candidates by B3LYP-D4 in C-PCM water, in PySCF, 8 runs (31 atoms): 88 to 1,626 s each on 16 vCPUs (AMD EPYC, Intel Xeon).", "vibrations by B3LYP-D4 in C-PCM water, in PySCF, 12 runs (31 atoms): 1,039 to 2,106 s each on 32 vCPUs (AMD EPYC, Intel Xeon).", "def2-TZVPD single points in PySCF, in four functionals in SMD water, and in ωB97M-V also in C-PCM and a vacuum, 13 runs (31 atoms): 907 to 1,559 s each on 8 vCPUs (AMD EPYC, Intel Xeon).", "search by a learned potential (OrbMol-v2) plus a model of solvation, 3 runs (12 to 19 atoms): 90 to 689 s each on 16 vCPUs (AMD EPYC, Intel Xeon).", "relaxation of the lowest candidates by B3LYP-D4 in C-PCM water, in PySCF, 4 runs (2 to 12 atoms): 12 to 185 s each on 4 vCPUs (AMD EPYC).", "vibrations by B3LYP-D4 in C-PCM water, in PySCF, 4 runs (2 to 12 atoms): 7 to 370 s each on 4 vCPUs (AMD EPYC).", "relaxation of the lowest candidates by B3LYP-D4 in C-PCM water, in PySCF, 2 runs (19 atoms): 194 to 320 s each on 8 vCPUs (AMD EPYC, Intel Xeon).", "vibrations by B3LYP-D4 in C-PCM water, in PySCF, 2 runs (19 atoms): 299 to 307 s each on 16 vCPUs (AMD EPYC, Intel Xeon).", "def2-TZVPD single points in PySCF, in four functionals in SMD water, and in ωB97M-V also in C-PCM and a vacuum, 6 runs (2 to 19 atoms): 11 to 429 s each on 4 vCPUs (AMD EPYC).", "search by a learned potential (OrbMol-v2) plus a model of solvation, 3 runs (2 to 7 atoms): 11 to 118 s each on 4 vCPUs (AMD EPYC)."]}